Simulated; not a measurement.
{"formula": "CaCu2SiS4", "space_group": "I-42m", "property": "band gap", "method": {"name": "HSE06, without phonons or spin–orbit coupling, but for the values that name the coupling", "program": "dft", "known_error": "In our tests on 80 compounds of Cu or Ag, HSE06 missed the measured gap by 0.35 eV on average, and was usually too narrow."}, "notes": ["Coordinates of k are in the reciprocal axes of the conventional cell."], "structure": {"cell": {"a": 5.876, "c": 9.074}, "sites": [["Ca", "2a", 0, 0, 0], ["Cu", "4d", 0, 0.5, 0.25], ["Si", "2b", 0, 0, 0.5], ["S", "8i", 0.2064, 0.2064, 0.3614]], "relaxed_in": "r²SCAN", "starting_structure": "a calculated one from the Alexandria database"}, "values": {"band_gap_eV": 3.04, "gap_type": "indirect", "valence_top_at": "zone-boundary point k = (0.5, 0.5, 0)", "conduction_bottom_at": "Γ", "least_direct_gap_eV": 3.23, "least_direct_gap_at": "Γ", "band_gap_with_spin_orbit_eV": 3.04}, "ground_state": {"method": "r²SCAN", "program": "dft", "energy_above_hull_meV_per_atom": 42, "band_gap_eV": 2.11, "magnetic_order": "none"}, "notes_on_the_results": {"notes": ["Spin–orbit coupling doesn't change the gap in r²SCAN on this structure, and so is taken not to change HSE06's."]}, "run_times": {"this_property": ["HSE06 single point with band energies (8 atoms, 75 k-points, bands at 6 k-points): 27 s on 16 vCPUs (AMD EPYC).", "r²SCAN+SOC single point with band energies (8 atoms, 75 k-points, with a search for the band edges over many further k-points): 22 s on 16 vCPUs (AMD EPYC).", "Together these used 13 vCPU-minutes.", "Of these, the runs added for a study of the band edges with spin–orbit coupling (methods run: r²SCAN+SOC) used 5.9 vCPU-minutes.", "A calculation may also rest on runs that weren't added for it."]}}